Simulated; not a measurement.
{"film": "amorphous In–Ga–Zn oxide (In:Ga:Zn = 2:1:1)", "defect": "an oxygen vacancy", "method": "Plane-wave PAW DFT in our DFT code, at the one k-point (¼, ¼, ¼) and at the film's own fixed lattice. r²SCAN found the structures, with the middle of a smooth cutoff at 330 eV in the searches and then at 540 eV. HSE06, DD-PBE0 and HISS are single points at those structures, at 510 eV. DD-PBE0 has 1/ε∞ = 0.267 of exact exchange, by the film's calculated ε∞, and HISS is a double range-separated hybrid. An even number of electrons was relaxed without spin, and then tested for a lower magnetic state in r²SCAN, but in the hybrids only at saddles with a narrow gap. \"HSE06, relaxed\" is no single point, but has each structure converged again in HSE06. At each charge DFT relaxed starting structures about the site, and for a full shell that stayed there a learned potential proposed more. The lowest form at the site was taken, which needn't be the lowest in the cell. Where hops were searched, it then settled, step by step, into any lower minimum that it reaches with its electrons kept, either over less than 0.2 eV or, if that minimum is no hop away, by a way no higher than its lowest hop. Values are for the settled form unless they say otherwise. A vacancy lies at that O site of the perfect film which is left over when all O are matched to those by the least movement, so it can move while trapped electrons stay on some of the same metals. An ionised one often settles at another site, and its main level then includes that move. Annealing, which wasn't done, would let an ionised one find lower sites and the glass close up further about it, and so raise its levels. A formation energy has the Fermi level at the conduction edge, counts O from ½O₂ and H from ½H₂ at rest, and has Kumagai and Oba's correction for a charge's images. A level (q/q′) is the Fermi level at which those charges tie. Levels are counted from the same method's conduction edge in the perfect cell, with its atoms at rest, so a negative one is in the gap and a positive one in the band. A hop moves an O or H by over 1.5 Å to another site, or changes what an H is bonded to. It keeps any trapped electrons at every minimum and saddle on its way, and in r²SCAN has a barrier back of at least 0.15 eV. Its barrier is r²SCAN's highest saddle over the start, with no zero-point energy or correction for images. Where it has several, those within 0.1 eV of that one were tested too, and some lower ones, as where its prefactor is large. Its rate adds the waiting time over any of them that lengthens the wait by a quarter or more in some method. An untested one may still be the slowest. A rate is along that one way, and counts no time in any minimum but the start. A hop's end may fall further. A single hop may be undone, so these aren't the activation energies of diffusion. Rates are from harmonic transition-state theory with quantum modes and no thermal expansion, times Skodje and Truhlar's tunnelling factor for a parabolic barrier. A prefactor is one saddle's rate divided by exp(−barrier/kT), so it includes the zero-point energy, which the barrier leaves out. Every method's rate has r²SCAN's prefactor, in which any other mode within 15 cm⁻¹ of zero counts as 15. A site that has no such form, as one that traps nothing, has no value. A hop is a site's lowest of its sort in r²SCAN, even where the defect would sooner ionise. A site has no value where none of that sort was converged, and may have none where its search suggests a lower one, so those that have one needn't be typical. Nor has it one in a method in which the hop is shallow, with a filled level at its start or a counted saddle over the conduction edge or within 0.3 eV of it. Two sites of a cell that give the same values, as where they lead to one form, count once. Each quantity is over the sites that have it in all the methods shown, and a method that lacks over a fifth of its sites isn't shown. Sites are grouped by the metals about the vacant site, the hydroxyl's O or the hydride, and for a level about the O that was taken out.", "film's_making": "The film is modelled by 8 cubic, periodic and stoichiometric cells of 171 atoms, with no surface and no hydrogen of their own. A learned potential cooled each from a melt, at 10 K/ps from 1,900 to 700 K, at no pressure. r²SCAN relaxed the cells to zero pressure, though a cube keeps a shear stress of about 1 GPa, and aged them: it put a vacancy (neutral, and +2) or a proton at each O, or a hydride beside each metal atom, relaxed, undid that and relaxed again, and kept any form that was over 0.04 eV lower with no O–O or metal–metal bond. A wider search can still find lower ones. A sputtered or ALD film isn't made so, and its structure may differ.", "known_errors": {"levels": "At 34 sites r²SCAN's search was repeated with twice the effort and another seed. Of their 60 forms, 49 kept their energy within 0.05 eV. Seven came out lower, by up to 0.4 eV (about 30% of r²SCAN's gap), and four higher, by up to 0.75. Forms in five compositions were relaxed again in cells eight times as large, in r²SCAN at the lower cutoff and with no new search. Some bare vacancies then gave their electrons to the band, and fell by 0.4 to 1.5 eV (30% of r²SCAN's gap or more), so the small cell can hold forms that a film wouldn't. They were all three neutral ones whose filled level lay within 0.3 eV of the conduction edge, three of 13 from there to 0.7, and seven of nine at +1 within 0.6, but none of 13 deeper forms. With electrons kept at the defect, 39 levels moved by 0.05 eV (root mean square; 4% of that gap), and 81 formation energies by 0.06, but 20 others, in which more than five atoms move over 0.5 Å, by 0.18 (15%). At the same structures, 16 r²SCAN levels differed in VASP by 0.04 eV, and 40 formation energies by 0.07 (root mean squares; 3 and 5% of the gap). From each method's conduction edge, 29 levels lay on average 0.57 eV higher in r²SCAN than in the RPA with G₀W₀'s edge, and 0.40 higher in HSE06 (19 and 14% of G₀W₀'s gap). DD-PBE0's and HISS's differed from the RPA's by 2 and 5% of it (root mean squares), though their gaps are 17% wider. Where the ionised vacancy barely stays at its site, how far it settles depends on the search. ", "hops": "At 34 sites r²SCAN's search was repeated with twice the effort and another seed. Of their 50 lowest barriers, 37 stayed within 0.05 eV. The rest moved by a median of 24%, and three several-fold, mostly as the defect began in another form. At the full cutoff and with opposite finite differences, 12 hops' r²SCAN prefactors moved by 0.08 of a decade (root mean square; 20%), but the harmonic approximation itself wasn't tested. Converged again in cells eight times as large, in r²SCAN at the lower cutoff, 61 barriers moved by 0.10 eV (root mean square; 12% of their mean), and most where the defect rearranges the film widely. Nine more had saddles whose filled level lay over r²SCAN's conduction edge or within 0.3 eV of it, and at least four of those ionised. Even with their electrons kept at the defect, the nine fell by 25% on average (17% in HSE06 at those structures), and two by over 75%. At the same structures, 31 r²SCAN barriers differed in VASP by 0.05 eV (root mean square; 6%). Against the RPA at the same structures, 36 barriers of defects with H were on average 12% lower in r²SCAN, and 7 to 8% in HSE06 and DD-PBE0, while HISS's scattered by 12%. For 24 of bare vacancies, the root mean square difference was 5% in HSE06 and DD-PBE0, 10% in r²SCAN and 14% in HISS. "}, "lab_check": {"levels": "We found no measured thermodynamic level or formation energy of this defect in an amorphous film, so those and their trends with composition are unchecked. In crystalline ZnO, each method makes the vacancy deep, with no stable +1 charge, as is observed. Its filled level's depth there was 32% (1.0 eV) less than its absorption peak's energy in HSE06, which misses our bar of 0.8 eV, and 9 to 11% less in DD-PBE0 and HISS. With no bar set, 53 neutral vacancies' filled levels in amorphous InGaZnO₄ were compared with the mean optical depths of states in two sorts of transistor, which were put down to vacancies only by comparison with DFT. On average HSE06's were 17 and 31% too shallow, DD-PBE0's 36 and 13% too deep, and HISS's within 15%. HSE06's gap of amorphous InGaZnO₄ is 21% under measured ones, and DD-PBE0's and HISS's are 8 to 9% over.", "hops": "We found no measured barrier or rate that is known to be this defect's, so these values are unchecked. Models of films' anneals and transistors' drift that were built on like calculations have missed their tests against measurements."}, "density_g/cm³": 6.1, "sites": "32 in 8 cells, each chosen at random, apart from its cell's others", "of_which_are_in_a_lower_form_of_their_cell,_to_which_the_defect_led,_and_needn't_be_typical": 2, "mean_gap_eV": {"r²SCAN": 1.25, "HSE06": 2.33, "DD-PBE0": 3.19, "HISS": 3.26, "HSE06, relaxed": 2.4}, "sites_that_trap_no_further_electrons_in_r²SCAN,_which_alone_searched_them": 0, "other_sites_by_their_stable_charge_at_the_conduction_edge,_before_any_hop": {"r²SCAN": {"+2": 30, "0": 2}, "HSE06": {"+2": 26, "0": 6}, "DD-PBE0": {"0": 17, "+2": 15}, "HISS": {"0": 16, "+2": 16}, "HSE06, relaxed": {"+2": 23, "0": 9}}, "sites_whose_lowest_way_out_found_in_r²SCAN_is_to_ionise,_by_charge": {"0": 32}, "the level (+2/0) from the conduction edge, in eV": {"sites": 32, "mean": {"r²SCAN": 0.47, "HSE06": 0.29, "DD-PBE0": -0.06, "HISS": 0.0, "HSE06, relaxed": 0.26}, "standard_deviation": {"r²SCAN": 0.35, "HSE06": 0.36, "DD-PBE0": 0.36, "HISS": 0.4, "HSE06, relaxed": 0.36}, "least": {"r²SCAN": -0.26, "HSE06": -0.5, "DD-PBE0": -0.87, "HISS": -0.89, "HSE06, relaxed": -0.54}, "most": {"r²SCAN": 1.18, "HSE06": 1.01, "DD-PBE0": 0.66, "HISS": 0.85, "HSE06, relaxed": 0.95}, "HSE06's_mean_by_the_metals": {"In2Ga": "0.14 at 3 sites", "In2Zn2": "0.42 at 3 sites", "In3Zn": "0.40 at 6 sites", "InGa2": "0.34 at 4 sites", "InGaZn": "0.12 at 4 sites"}, "note": "At 2 of those 32 sites it rests on a form that is shallow in r²SCAN, with a filled level over the conduction edge or within 0.3 eV of it, and half or more of such forms ionised in a larger cell."}, "the level (+2/0) from the conduction edge once each charge has made the most downhill of its lowest few hops, if any, in eV": {"sites": 30, "mean": {"r²SCAN": 0.6, "HSE06": 0.42, "DD-PBE0": 0.07, "HISS": 0.14, "HSE06, relaxed": 0.38}, "standard_deviation": {"r²SCAN": 0.28, "HSE06": 0.29, "DD-PBE0": 0.29, "HISS": 0.33, "HSE06, relaxed": 0.29}, "least": {"r²SCAN": 0.07, "HSE06": -0.13, "DD-PBE0": -0.49, "HISS": -0.47, "HSE06, relaxed": -0.19}, "most": {"r²SCAN": 1.18, "HSE06": 1.01, "DD-PBE0": 0.66, "HISS": 0.77, "HSE06, relaxed": 0.95}, "HSE06's_mean_by_the_metals": {"In2Ga": "0.48 at 3 sites", "In3Zn": "0.46 at 5 sites", "InGa2": "0.38 at 4 sites", "InGaZn": "0.32 at 4 sites"}, "note": "At 2 of those 30 sites it rests on a form that is shallow in r²SCAN, with a filled level over the conduction edge or within 0.3 eV of it, and half or more of such forms ionised in a larger cell."}, "the level (+2/0) from the conduction edge with both charges at the chosen site, before any settling elsewhere, in eV": {"sites": 30, "mean": {"r²SCAN": 0.2, "HSE06": 0.01, "DD-PBE0": -0.35, "HISS": -0.32, "HSE06, relaxed": -0.03}, "standard_deviation": {"r²SCAN": 0.28, "HSE06": 0.3, "DD-PBE0": 0.31, "HISS": 0.34, "HSE06, relaxed": 0.3}, "least": {"r²SCAN": -0.31, "HSE06": -0.51, "DD-PBE0": -0.88, "HISS": -0.89, "HSE06, relaxed": -0.55}, "most": {"r²SCAN": 0.76, "HSE06": 0.56, "DD-PBE0": 0.22, "HISS": 0.34, "HSE06, relaxed": 0.53}, "HSE06's_mean_by_the_metals": {"In2Ga": "-0.14 at 3 sites", "In3Zn": "-0.03 at 6 sites", "InGa2": "0.12 at 4 sites", "InGaZn": "-0.16 at 4 sites"}, "note": "At 2 of those 30 sites it rests on a form that is shallow in r²SCAN, with a filled level over the conduction edge or within 0.3 eV of it, and half or more of such forms ionised in a larger cell."}, "the formation energy at charge +2, in eV": {"sites": 31, "mean": {"r²SCAN": 2.69, "HSE06": 2.86, "DD-PBE0": 3.63, "HISS": 3.92, "HSE06, relaxed": 2.94}, "standard_deviation": {"r²SCAN": 0.69, "HSE06": 0.72, "DD-PBE0": 0.73, "HISS": 0.81, "HSE06, relaxed": 0.72}, "least": {"r²SCAN": 1.58, "HSE06": 1.69, "DD-PBE0": 2.43, "HISS": 2.53, "HSE06, relaxed": 1.76}, "most": {"r²SCAN": 4.21, "HSE06": 4.5, "DD-PBE0": 5.27, "HISS": 5.72, "HSE06, relaxed": 4.57}, "HSE06's_mean_by_the_metals": {"In2Ga": "3.41 at 3 sites", "In3Zn": "2.78 at 6 sites", "InGa2": "2.85 at 4 sites"}}, "the formation energy at charge 0, in eV": {"sites": 32, "mean": {"r²SCAN": 3.62, "HSE06": 3.44, "DD-PBE0": 3.49, "HISS": 3.9, "HSE06, relaxed": 3.44}, "standard_deviation": {"r²SCAN": 0.41, "HSE06": 0.41, "DD-PBE0": 0.41, "HISS": 0.44, "HSE06, relaxed": 0.4}, "least": {"r²SCAN": 2.5, "HSE06": 2.37, "DD-PBE0": 2.41, "HISS": 2.75, "HSE06, relaxed": 2.38}, "most": {"r²SCAN": 4.29, "HSE06": 4.1, "DD-PBE0": 4.15, "HISS": 4.59, "HSE06, relaxed": 4.09}, "HSE06's_mean_by_the_metals": {"In2Ga": "3.48 at 3 sites", "In2Zn2": "3.65 at 3 sites", "In3Zn": "3.40 at 6 sites", "InGa2": "3.58 at 4 sites", "InGaZn": "3.30 at 4 sites"}, "note": "At 2 of those 32 sites it rests on a form that is shallow in r²SCAN, with a filled level over the conduction edge or within 0.3 eV of it, and half or more of such forms ionised in a larger cell."}, "the trapped electrons' Kohn–Sham level, where it's the highest filled one, at charge 0, from the conduction edge, in eV": {"sites": 31, "mean": {"r²SCAN": -0.69, "HSE06": -1.27, "DD-PBE0": -2.05, "HISS": -1.8, "HSE06, relaxed": -1.35}, "standard_deviation": {"r²SCAN": 0.25, "HSE06": 0.32, "DD-PBE0": 0.34, "HISS": 0.4, "HSE06, relaxed": 0.3}, "least": {"r²SCAN": -1.3, "HSE06": -1.99, "DD-PBE0": -2.79, "HISS": -2.63, "HSE06, relaxed": -2.04}, "most": {"r²SCAN": -0.14, "HSE06": -0.53, "DD-PBE0": -1.24, "HISS": -0.83, "HSE06, relaxed": -0.74}, "HSE06's_mean_by_the_metals": {"In2Ga": "-1.57 at 3 sites", "In2Zn2": "-1.30 at 3 sites", "In3Zn": "-1.04 at 6 sites", "InGa2": "-1.47 at 4 sites", "InGaZn": "-1.49 at 4 sites"}, "note": "It leaves out any site whose level is buried in the valence band in one of these methods, and so may be too shallow. At 2 of those 31 sites it rests on a form that is shallow in r²SCAN, with a filled level over the conduction edge or within 0.3 eV of it, and half or more of such forms ionised in a larger cell."}, "the barrier of the lowest hop found at charge +2 (the vacancy moves), in eV": {"sites": 28, "mean": {"r²SCAN": 0.57, "HSE06": 0.58, "DD-PBE0": 0.59, "HISS": 0.63, "HSE06, relaxed": 0.58}, "standard_deviation": {"r²SCAN": 0.25, "HSE06": 0.24, "DD-PBE0": 0.25, "HISS": 0.26, "HSE06, relaxed": 0.24}, "least": {"r²SCAN": 0.23, "HSE06": 0.17, "DD-PBE0": 0.16, "HISS": 0.07, "HSE06, relaxed": 0.18}, "most": {"r²SCAN": 1.38, "HSE06": 1.3, "DD-PBE0": 1.29, "HISS": 1.23, "HSE06, relaxed": 1.28}, "HSE06's_mean_by_the_metals": {"In3Zn": "0.58 at 6 sites", "InGa2": "0.63 at 4 sites"}}, "log10 of the rate per second of the lowest hop found at charge +2 (the vacancy moves), at 100 °C": {"sites": 28, "mean": {"r²SCAN": 5.3, "HSE06": 5.1, "DD-PBE0": 5.0, "HISS": 4.4, "HSE06, relaxed": 5.1}, "standard_deviation": {"r²SCAN": 3.7, "HSE06": 3.4, "DD-PBE0": 3.4, "HISS": 3.6, "HSE06, relaxed": 3.4}}, "log10 of the rate per second of the lowest hop found at charge +2 (the vacancy moves), at 250 °C": {"sites": 28, "mean": {"r²SCAN": 7.5, "HSE06": 7.3, "DD-PBE0": 7.2, "HISS": 6.8, "HSE06, relaxed": 7.3}, "standard_deviation": {"r²SCAN": 2.8, "HSE06": 2.5, "DD-PBE0": 2.5, "HISS": 2.6, "HSE06, relaxed": 2.5}, "note": "At 1 of the 32 sites the hop is too fast for the theory in some method, and the mean takes its formula's rate all the same, up to kT/h."}, "log10 of the rate per second of the lowest hop found at charge +2 (the vacancy moves), at 400 °C": {"sites": 28, "mean": {"r²SCAN": 8.7, "HSE06": 8.6, "DD-PBE0": 8.5, "HISS": 8.2, "HSE06, relaxed": 8.6}, "standard_deviation": {"r²SCAN": 2.2, "HSE06": 2.0, "DD-PBE0": 2.0, "HISS": 2.1, "HSE06, relaxed": 2.0}, "note": "At 1 of the 32 sites the hop is too fast for the theory in some method, and the mean takes its formula's rate all the same, up to kT/h."}, "the barrier of the lowest hop found at charge 0 (the vacancy moves), in eV": {"sites": 21, "mean": {"DD-PBE0": 1.97}, "standard_deviation": {"DD-PBE0": 0.73}, "least": {"DD-PBE0": 0.81}, "most": {"DD-PBE0": 3.56}, "note": "In r²SCAN the defect would probably ionise first at 21 of them, and the hop is shallow at 18 of them, where a larger cell would probably lower its barrier."}, "log10 of the rate per second of the lowest hop found at charge 0 (the vacancy moves), at 100 °C": {"sites": 21, "mean": {"DD-PBE0": -12.3}, "standard_deviation": {"DD-PBE0": 9.3}}, "log10 of the rate per second of the lowest hop found at charge 0 (the vacancy moves), at 250 °C": {"sites": 21, "mean": {"DD-PBE0": -4.7}, "standard_deviation": {"DD-PBE0": 6.5}}, "log10 of the rate per second of the lowest hop found at charge 0 (the vacancy moves), at 400 °C": {"sites": 21, "mean": {"DD-PBE0": -0.5}, "standard_deviation": {"DD-PBE0": 4.9}}}